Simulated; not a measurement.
{"formula": "Ni3TeO6", "space_group": "R3", "property": "relaxed structure and ground state", "method": {"name": "PBE0", "program": "dft", "in_general": "The crystal is relaxed with density functional theory in a plane-wave PAW code, using PBE0, a hybrid functional with a quarter of exact exchange, with spin. DFT starts from a learned potential's guess (PET-MAD or PET-OMat) where that lies near the starting structure, and from the starting structure too where the guess goes far. A few collinear magnetic orders are tried wherever a moment survives, and the relaxation keeps the starting symmetry unless such an order lowers it. All this is at 0 K, for perfectly ordered crystals, without zero-point energy, spin–orbit coupling, a Hubbard U or long-range dispersion forces. Here r²SCAN relaxes each crystal first and searches its magnetic orders. PBE0 then relaxes it again on a coarser k-mesh, and its energy is corrected to the usual mesh by the change that r²SCAN shows between the two. In HSE06, where we tested it, that leaves an error of about 2 meV per atom in an insulator, and up to 20 in a metal. Where both functionals give a crystal no moments and a gap of over 0.15 eV, and r²SCAN shows that the coarser mesh displaces its structure, that is corrected in the same way.", "caveats": ["Elemental Ni's magnetic order and energy are in doubt, since its d orbitals have several states. In our tests in HSE06, a ferromagnet of lower symmetry lay 0.05 eV per atom below the cubic one that was compared."]}, "notes": ["Elemental Ni's magnetic order and energy are in doubt, since its d orbitals have several states. In our tests in HSE06, a ferromagnet of lower symmetry lay 0.05 eV per atom below the cubic one that was compared."], "structure": {"cell": {"a": 5.103, "c": 13.792}, "sites": [["Ni", "3a", 0, 0, 0], ["Ni", "3a", 0, 0, 0.2024], ["Ni", "3a", 0, 0, 0.4931], ["Te", "3a", 0, 0, 0.6934], ["O", "9b", 0.0303, 0.6928, 0.7633], ["O", "9b", 0.0417, 0.3714, 0.2695]], "relaxed_in": "PBE0", "starting_structure": "a measured one from the Crystallography Open Database", "before_relaxation": {"space_group": "R3", "cell": {"a": 5.109, "c": 13.767}, "sites": [["Ni", "3a", 0, 0, 0], ["Ni", "3a", 0, 0, 0.2017], ["Ni", "3a", 0, 0, 0.4939], ["Te", "3a", 0, 0, 0.6958], ["O", "9b", 0.032, 0.6917, 0.7659], ["O", "9b", 0.04, 0.3702, 0.2718]]}}, "values": {"volume_Å3_per_atom": 10.37, "density_g_per_cm3": 6.4, "formation_energy_eV_per_atom": -1.331, "band_gap_eV": 4.27, "least_direct_gap_eV": 4.35, "magnetic_order": "antiferromagnetic", "net_spin_moment_μB_per_formula_unit": 0.0, "largest_atomic_spin_moment_μB": 1.71}, "measured": ["Measured at 292 K: a = 5.109 Å and c = 13.767 Å (Becker and Berger, Acta Crystallographica E, 2006; COD 2211031). The relaxed volume is 0.1% smaller. In the measured cell, the relaxed fractional coordinates put every atom within 0.04 Å of its measured place."], "notes_on_the_results": {"notes": ["Relaxed Ni₃TeO₆: space group R3, 10 atoms in the primitive cell, 10.37 Å³ per atom, 6.40 g/cm³", "Neighbours: Ni1 has 6 O (3 at 2.03 and 3 at 2.10 Å) [NiO₆ octahedron, angles 81 to 103°]. Ni2 has 6 O (3 at 2.02 and 3 at 2.18 Å) [NiO₆ octahedron, angles 80 to 101°]. Ni3 has 6 O (3 at 2.04 and 3 at 2.13 Å) [NiO₆ octahedron, angles 75 to 103°]. Te has 6 O (3 at 1.91 and 3 at 1.95 Å) [TeO₆ octahedron, angles 83 to 97°]. O1 has 1 Te at 1.91 Å and 3 Ni (1 at 2.04, 1 at 2.10 and 1 at 2.18 Å). O2 has 1 Te at 1.95 Å and 3 Ni (1 at 2.02, 1 at 2.03 and 1 at 2.13 Å). The shortest Ni–Ni distance is 2.79 Å.", "Formation energy: −1.331 eV per atom, from fcc Ni (space group Fm-3m, antiferromagnetic in the lowest state that our search found in PBE0, unlike the real metal), trigonal Te (space group P3_121) and O₂ molecules.", "Magnetism: undecided, since the lowest states are too close to rank with confidence. One has a net moment of 2.0 μB per formula unit, and the results here are for another, which is antiferromagnetic, with no net moment. That doubt is from r²SCAN's search. Spins are parallel out to 3.00 Å, and opposed in all of the Ni1–Ni2 pairs at 3.46 Å and in none of the Ni1–Ni3 pairs at 3.68 Å. The spins form (001) layers 2.1 to 2.5 Å apart, two up and two down. The moments within atomic spheres, whose radii are about 0.4 of each atom's shortest bond and so grow with it, are Ni1 ±1.70, Ni2 ±1.71, Ni3 ±1.71, O1 ±0.10, O2 ±0.04 μB. r²SCAN searched the magnetic orders from 17 collinear starts, and its best with opposed spins was then relaxed in PBE0, as were parallel spins. In PBE0 it lies 8.2 meV per Ni below them. In r²SCAN itself, the best order with opposed spins lies 17.8 meV per Ni below parallel spins.", "r²SCAN had relaxed the crystal to 10.34 Å³ per atom.", "Band gap (PBE0): 4.27 eV, indirect. The least direct gap is 4.35 eV. That is in the zone of the magnetic cell, which is twice as large as the crystal's primitive cell and folds its bands. On this structure r²SCAN's gap is 1.97 eV, and its least direct gap is 2.04 eV."]}, "run_times": {"this_calculation": ["r²SCAN single point, 24 runs: from 4 s (10 atoms, 4×4×4 k-mesh, light settings) to 2.6 min (20 atoms, 256 k-points, spin-polarised) on 4 vCPUs, summing to 8.5 min.", "r²SCAN single point, 2 runs (spin-polarised): 14 s (10 atoms, 432 k-points) and 41 s (20 atoms, 242 k-points) on 16 vCPUs (AMD EPYC).", "r²SCAN relaxation, 3 runs (spin-polarised): from 10 s (10 atoms, 98 k-points, 5 steps) to 34 s (20 atoms, 49 k-points, 5 steps) on 4 vCPUs, summing to 67 s.", "PBE0 single point, 2 runs (spin-polarised): 19 s (10 atoms, 4×4×4 k-mesh) and 32 s (20 atoms, 32 k-points) on 16 vCPUs (AMD EPYC).", "PBEsol+U single point, 2 runs (spin-polarised): 4 s (10 atoms, 3×3×3 k-mesh) and 20 s (20 atoms, 16 k-points) on 4 vCPUs (AMD EPYC).", "PBE0 single point, 2 runs (spin-polarised): 45 s (10 atoms, 4×4×4 k-mesh) and 2.0 min (20 atoms, 32 k-points) on 16 vCPUs (AMD EPYC).", "PBE0 relaxation, 2 runs (spin-polarised, 5 steps): 49 s (10 atoms, 4×4×4 k-mesh) and 99 s (20 atoms, 32 k-points) on 16 vCPUs (AMD EPYC).", "r²SCAN single point with band energies, 3 runs (20 atoms, 242 k-points, spin-polarised): from 11 s (bands at 18 k-points) to 22 s (bands at 47 k-points) on 16 vCPUs (AMD EPYC), summing to 44 s.", "PBE0 single point with band energies (20 atoms, 32 k-points, bands at 2 k-points, spin-polarised): 81 s on 16 vCPUs (AMD EPYC).", "Together these used 3.1 vCPU-hours."]}}